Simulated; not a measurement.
{"formula": "Ag2HgSiSe2S2", "space_group": "Fmm2", "property": "Seebeck coefficient against doping and temperature", "of": {"carriers": "electrons"}, "method": {"name": "Boltzmann equation at a constant relaxation time, on r²SCAN's bands with spin–orbit coupling", "program": "The DFT code and BoltzTraP2 26.3.1", "known_error": "In our tests on 18 doped crystals with gaps under 1 eV in r²SCAN, it missed 76 measured coefficients by 24 μV/K in the median, and nine in ten by under 100."}, "notes": ["BoltzTraP2 interpolated the bands from 244 k-points that symmetry leaves distinct, and misses further points near the edges by about 1 meV.", "The undoped values hang on the gap, and the coefficient above all on the assumption that electrons and holes have the same relaxation time. At 300 K they hold only for a perfect crystal, since a real one's defects can outnumber so few carriers.", "Each mass is that of one parabolic band with as many electrons and the same conductivity or Seebeck coefficient. Those are of the electrons alone, and count the undoped crystal's own among them.", "The values without an axis are for grains of all orientations side by side.", "While one sign of carrier conducts, the coefficient depends on how the relaxation time changes with energy, and not on its length. The second set of values has scattering in proportion to the density of states, which in doped crystals missed measurements by more, nearly always falling short, and sometimes had the wrong sign.", "Doping only moves the Fermi level in the static crystal's bands, which is crude at 10²¹ per cm³. Phonon drag and polarons are left out, and whether the crystal can be so doped or so heated isn't calculated.", "The remaining notes are on the crystal's structure and ground state.", "r²SCAN puts Cu's and Ag's filled d levels too high, so such a compound's gap is typically 0.6 to 1.1 eV too narrow, and can close."], "caution": "Some of these results are doubtful; see the notes after them.", "structure": {"cell": {"a": 8.013, "b": 8.198, "c": 11.757}, "sites": [["Ag", "8b", 0.25, 0.25, 0], ["Hg", "4a", 0, 0, 0.2456], ["Si", "4a", 0, 0, 0.7285], ["Se", "8c", 0, 0.2166, 0.8525], ["S", "8d", 0.2166, 0, 0.6229]], "relaxed_in": "r²SCAN", "starting_structure": "a calculated one from the Open Quantum Materials Database"}, "values": {"net_doping_per_cm3": [1e+18, 1e+19, 1e+20, 1e+21], "seebeck_coefficient_microvolt_per_K": {"300 K": [-248, -93, -29, null], "600 K": [-320, -164, -69, null], "900 K": [-213, -212, -112, null]}, "seebeck_coefficient_with_scattering_by_density_of_states_microvolt_per_K": {"300 K": [-193, -51, -2, null], "600 K": [-272, -104, -3, null], "900 K": [-232, -144, -15, null]}, "seebeck_coefficient_by_axis_microvolt_per_K": {"a": {"300 K": [-247, -92, -30, null], "600 K": [-298, -164, -70, null], "900 K": [-111, -200, -114, null]}, "b": {"300 K": [-249, -94, -31, null], "600 K": [-329, -167, -74, null], "900 K": [-259, -221, -122, null]}, "c": {"300 K": [-246, -91, -26, null], "600 K": [-331, -161, -53, null], "900 K": [-280, -208, -82, null]}}, "conductivity_over_relaxation_time_1e18_per_ohm_m_s": {"300 K": [0.18, 1.6, 11, null], "600 K": [0.18, 1.5, 10, null], "900 K": [0.51, 1.4, 10, null]}, "conductivity_over_relaxation_time_by_axis_1e18_per_ohm_m_s": {"a": {"300 K": [0.17, 1.5, 9.5, null], "600 K": [0.16, 1.3, 9.3, null], "900 K": [0.52, 1.3, 9.0, null]}, "b": {"300 K": [0.26, 2.3, 16, null], "600 K": [0.25, 2.1, 15, null], "900 K": [0.7, 2.1, 15, null]}, "c": {"300 K": [0.13, 1.1, 6.8, null], "600 K": [0.12, 1.0, 6.5, null], "900 K": [0.32, 0.95, 5.9, null]}}, "undoped_seebeck_coefficient_microvolt_per_K": {"300 K": -515, "600 K": -266, "900 K": -191}, "undoped_seebeck_coefficient_with_scattering_by_density_of_states_microvolt_per_K": {"300 K": -746, "600 K": -370, "900 K": -245}, "undoped_seebeck_coefficient_by_axis_microvolt_per_K": {"a": {"300 K": -238, "600 K": -98, "900 K": -64}, "b": {"300 K": -626, "600 K": -334, "900 K": -250}, "c": {"300 K": -771, "600 K": -416, "900 K": -286}}, "undoped_conductivity_over_relaxation_time_1e18_per_ohm_m_s": {"300 K": 0.00029, "600 K": 0.061, "900 K": 0.45}, "undoped_conductivity_over_relaxation_time_by_axis_1e18_per_ohm_m_s": {"a": {"300 K": 0.00031, "600 K": 0.065, "900 K": 0.48}, "b": {"300 K": 0.00037, "600 K": 0.08, "900 K": 0.6}, "c": {"300 K": 0.00017, "600 K": 0.036, "900 K": 0.27}}, "undoped_carriers_of_each_sign_per_cm3": {"300 K": 1300000000000000.0, "600 K": 3.1e+17, "900 K": 2.7e+18}, "fermi_level_above_the_conduction_band_bottom_eV": {"300 K": [0.0, 0.1, 0.38, null], "600 K": [-0.07, 0.08, 0.36, null], "900 K": [-0.07, 0.03, 0.33, null]}, "conductivity_mass_in_electron_masses": {"300 K": [0.15, 0.17, 0.26, null], "600 K": [0.17, 0.19, 0.27, null], "900 K": [0.2, 0.21, 0.28, null]}, "seebeck_mass_in_electron_masses": {"300 K": [0.14, 0.15, 0.21, null], "600 K": [0.15, 0.16, 0.25, null], "900 K": [0.18, 0.18, 0.3, null]}, "highest_power_factor_over_relaxation_time_1e10_W_per_m_K2_s": {"300 K": 2.2, "600 K": 11, "900 K": 22}, "doping_at_that_power_factor_per_cm3": {"300 K": 2e+20, "600 K": 2e+20, "900 K": 3e+20}, "seebeck_coefficient_at_that_power_factor_microvolt_per_K": {"300 K": -37, "600 K": -74, "900 K": -101}, "with_a_coefficient_of_at_least_100_microvolt_per_K": {"highest_power_factor_over_relaxation_time_1e10_W_per_m_K2_s": {"300 K": 1.5, "600 K": 4.2}, "doping_at_that_power_factor_per_cm3": {"300 K": 5e+18, "600 K": 2e+19}, "seebeck_coefficient_at_that_power_factor_microvolt_per_K": {"300 K": -136, "600 K": -125}}, "gap_of_these_bands_eV": 0.45}, "ground_state": {"method": "r²SCAN", "program": "dft", "energy_above_hull_meV_per_atom": 41, "magnetic_order": "none"}, "notes_on_the_results": {"notes": ["The undoped crystal's own electrons and holes change the coefficient by 10 μV/K or more up to 10¹⁸ per cm³ at 600 K and up to 10¹⁹ at 900 K, and the second set's often at heavier doping and lower temperature too. Those values hang on the gap, and on giving electrons and holes the same relaxation time. r²SCAN usually makes a gap too narrow. HSE06 gives these bands a gap of 1.08 eV.", "The bands have a gap of 0.45 eV, against a gap of 0.44 eV without spin–orbit coupling.", "Within 0.3 eV of their bottom, the conduction bands have minima at Γ (one valley).", "A null Seebeck coefficient at one doping is where the Fermi level would lie over 0.5 eV beyond the gap, which wasn't calculated.", "The highest power factor is sought among the dopings of 10¹⁷ to 10²¹ per cm³ that give the coefficient the carriers' own sign, and leave the Fermi level within 0.5 eV of the gap. At 300, 600 and 900 K it is still rising at one of those limits. At 300 and 600 K its coefficient is under 100 μV/K in size, so the carriers' own conduction of heat would leave a poor thermoelectric."]}, "run_times": {"this_property": ["r²SCAN+SOC single point with band energies, 4 runs (8 atoms, 96 k-points): from 15 s (bands at 25 k-points) to 34 s (bands at 128 k-points) on 16 vCPUs (AMD EPYC), summing to 98 s.", "BoltzTraP2, band interpolation and Boltzmann transport (8 atoms, 10 bands, 244 irreducible k-points): 11 s on 4 vCPUs (AMD EPYC).", "BoltzTraP2, band interpolation and search for valleys (8 atoms, 10 bands, 244 irreducible k-points): 10 s on 4 vCPUs (AMD EPYC).", "Together these used 28 vCPU-minutes."]}}